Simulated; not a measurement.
{"film": "amorphous In–Ga–Zn oxide (In:Ga:Zn = 3:1:1)", "defect": "one added H", "method": "Plane-wave PAW DFT in VASP 6.6.1, with the potentials In_d, Ga_d_GW, Zn, O and H, at 450 eV, in a periodic amorphous cell of about 72 metal atoms, made self-consistent at the one k-point (¼, ¼, ¼). Each run begins with a rough one in PBEsol, which in a charged cell gives a BRMIX warning, as it starts from neutral atoms. Every run is a single point at a structure that r²SCAN relaxed in our DFT code, in a cell that a learned potential had quenched. A defect's structure is a minimum from a search about one site. It needn't be the lowest there, nor its charge the stable one. The cell has one defect for about 100 O, and a uniform background cancels any charge. Its O are matched to the perfect film's by the least movement, which also names any vacant site, and a distance from the defect is from the nearest of that site and its H. r²SCAN and LAK are meta-GGAs, and HSE06 is a screened hybrid. A quadrupole coupling, as NMR sees it, is C_Q = eQV_zz/h, where V_zz is the largest principal value in size of the electric field gradient at the nucleus, with the atoms at rest and no spin. η is that tensor's asymmetry, from 0 to 1, and near 1 the sign of C_Q means little. Q is 2.85783 for ²H, −25.58 for ¹⁷O, 772 for ¹¹⁵In, 107 for ⁷¹Ga and 122 for ⁶⁷Zn, in mb (Pyykkö, Mol. Phys. 116, 1328, 2018), the last good to 8%. The cores are frozen, so their polarisation is left out. The atoms described are any H, any hydroxyl's O, the nearest metal to any H on metal and, where electrons are trapped, the nearby metal or pair of metals whose spheres gain most s electrons in r²SCAN. Beside an H, those must also match the metals that hold the electrons in our DFT code. If that leaves no O or no metal, the most changed one is added, which is that within 4 Å whose 1s level the defect moves most, up or down. In, Ga and Zn count as bonded to O within 2.65, 2.35 and 2.5 Å, and to H within 2.45, 2.2 and 2.25, and H to O within 1.3.", "film's_making": "The film is modelled by 8 cubic, periodic and stoichiometric cells of 168 atoms, with no surface and no hydrogen of their own. A learned potential cooled each from a melt, at 10 K/ps from 1,900 to 700 K, at no pressure. r²SCAN relaxed the cells to zero pressure, though a cube keeps a shear stress of about 1 GPa, and aged them: it put a vacancy (neutral, and +2) or a proton at each O, or a hydride beside each metal atom, relaxed, undid that and relaxed again, and kept any form that was over 0.04 eV lower with no O–O or metal–metal bond. A wider search can still find lower ones. A sputtered or ALD film isn't made so, and its structure may differ.", "known_errors": "Against PySCF's r²SCAN with all electrons in 11 small molecules, the gradients at In, Ga and Zn were on average 10 to 12% too small with the usual potentials, and 2 to 4% with semicore ones, which free the next s and p shells. With either they were about 4% too small at O, and 3% too large at H. In four cells of amorphous InGaZnO₄, semicore potentials raised In's by 10%, Ga's by 9% and Zn's by 4%. No value here is corrected for that. In five defects' cells with the usual potentials, a cutoff of 600 eV or four k-points moved an element's in r²SCAN by under 1% on average. No larger cell was tried, and no second code has repeated a film.", "lab_check": "Against seven measured couplings of Zn, Ga and O in crystalline oxides and hydroxides, r²SCAN's median miss was 20%, which misses our bar of 15%, LAK's 20% and HSE06's 18%. r²SCAN's were 20 to 26% too small at three Ga, 43% at the one Zn, and up to 17% too large at three O. With semicore potentials, which we tried afterwards, its median miss was 18%. We found none at In or H, or in a film.", "series": "Quadrupole couplings: added H atoms in amorphous In–Ga–Zn oxide (In:Ga:Zn = 3:1:1)", "cell": {"name": "cell 5, site 107", "atoms_with_no_defect": "In42 Ga14 Zn14 O98", "side_Å": 13.07, "film's_density_g/cm³": 6.27}, "charge": "−1", "hydrogen_is": "H on metal", "atoms_within_4_Å_of_the_defect_or_described_below,_by_their_numbers_in_this_cell,_xyz_in_Å": "H 168: 0.00 0.00 0.00; Zn 59: 1.35 -0.71 0.58; In 4: -1.58 -0.56 -1.51; In 39: -1.03 2.30 0.42; O 111: -1.62 1.50 -1.34; O 74: -0.28 -2.31 -1.50; O 128: 2.62 -1.11 -0.89; O 93: -0.31 -0.54 2.94; O 152: -0.08 2.12 2.28; O 127: 2.37 0.16 2.09; O 107: 1.20 -2.64 1.25; O 131: -3.28 -0.80 0.21; O 97: -2.63 1.53 1.85; Zn 58: 2.87 0.40 -2.23; Ga 52: -1.83 0.50 3.18; In 24: -0.31 -3.78 0.19; In 7: 1.05 0.94 3.56; Zn 61: 1.89 3.35 -0.69; In 19: 1.74 -2.69 -2.28; O 140: 2.55 2.20 -2.05; O 150: -1.63 0.13 -3.62", "about_this_form": ["This form came from a search for H on metal, which usually isn't the lowest at this charge: in r²SCAN a hydroxyl beside a metal–metal bond is often lower.", "The film doesn't go back once this defect is undone, so its changes include a lasting rearrangement."], "nuclei": [{"nucleus": "²H of atom 168", "is": "an H on metal", "neighbours_(and_how_many_O_each_metal_has)": "Zn at 1.63 Å (3 O), In at 2.26 Å (5 O); nearest O at 2.58 and 2.77 Å", "C_Q_MHz": {"r²SCAN": 0.057, "LAK": 0.059, "HSE06": 0.058}, "η": {"r²SCAN": 0.25, "LAK": 0.26, "HSE06": 0.26}}, {"nucleus": "¹⁷O of atom 111", "is": "the most changed O within 4 Å", "neighbours_(and_how_many_O_each_metal_has)": "In at 2.02 Å (5 O), In at 2.07 Å (5 O), In at 2.31 Å (5 O)", "from_the_defect_Å": 2.58, "in_the_perfect_film": "Zn at 2.01 Å (4 O), In at 2.06 Å (5 O), In at 2.08 Å (5 O)", "moved_from_there_Å": 2.06, "in_the_perfect_film_in_r²SCAN": {"C_Q_MHz": 6.16, "η": 0.24}, "C_Q_MHz": {"r²SCAN": 4.79, "LAK": 4.34, "HSE06": 5.1}, "η": {"r²SCAN": 0.6, "LAK": 0.62, "HSE06": 0.6}}, {"nucleus": "⁶⁷Zn of atom 59", "is": "the nearest metal to an H on metal", "neighbours": "O at 1.99, 2.01 and 2.04 Å; H at 1.63 Å; nearest metal Zn at 3.16 Å", "from_the_defect_Å": 1.63, "in_the_perfect_film": "O at 2.00, 2.01, 2.02 and 2.07 Å; nearest metal Zn at 3.22 Å", "moved_from_there_Å": 0.12, "in_the_perfect_film_in_r²SCAN": {"C_Q_MHz": 9.2, "η": 0.49}, "C_Q_MHz": {"r²SCAN": -12.0, "LAK": -12.1, "HSE06": -12.8}, "η": {"r²SCAN": 0.91, "LAK": 0.92, "HSE06": 0.87}}], "other_atoms_within_4_Å": {"columns": "the atom (and its neighbours), its distance from the defect in Å, C_Q in MHz in the perfect film in r²SCAN, the same here in r²SCAN, LAK and HSE06, and η here in r²SCAN", "rows": ["In 4 (5 O and 1 H, was 5 O) 2.26 -191 -304 -300 -321 0.58", "In 39 (5 O) 2.55 -173 -273 -272 -289 0.21", "O 74 (In3Ga) 2.77 -1.17 -1.72 -1.57 -1.86 0.14", "O 128 (In2Zn2) 2.98 2.84 2.65 2.58 2.72 0.84", "O 93 (In2Ga) 3.00 -3.56 4.48 4.20 4.68 0.84", "O 152 (In3) 3.11 3.14 4.00 3.63 4.29 0.82", "O 127 (In2Zn2) 3.16 2.21 2.47 2.34 2.60 0.70", "O 107 (In3Zn) 3.16 0.84 0.94 0.89 0.97 0.67", "O 131 (In3Zn) 3.38 -2.72 -2.22 -2.15 -2.28 0.50", "O 97 (InGaZn2) 3.56 -2.57 -2.90 -2.78 -3.00 0.59", "Zn 58 (4 O) 3.66 -32.1 -31.3 -31.5 -32.9 0.18", "Ga 52 (4 O) 3.70 -7.2 -8.6 -8.8 -8.9 0.67", "In 24 (6 O) 3.80 157 -174 -173 -185 0.56", "In 7 (5 O) 3.82 -197 -198 -196 -207 0.64", "Zn 61 (4 O) 3.91 30.9 30.4 31.1 30.9 0.88", "In 19 (6 O) 3.94 -121 -112 -110 -119 0.61", "O 140 (InZn2) 3.94 4.20 4.36 3.90 4.58 0.45", "O 150 (In3) 3.97 4.99 3.29 3.12 3.44 0.40"]}, "run_times": ["r²SCAN ground state, with core levels and field gradients, in VASP, 2 runs (168 to 169 atoms): 813 to 1,169 s each on 16 vCPUs (AMD EPYC).", "LAK ground state, with core levels and field gradients, in VASP (169 atoms): 686 s on 16 vCPUs (Intel Xeon).", "HSE06 ground state, with core levels and field gradients, in VASP (169 atoms): 4,218 s on 16 vCPUs (AMD EPYC)."]}